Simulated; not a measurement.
{"formula": "Sc7PS5", "space_group": "Cmcm", "property": "plasma frequency and Fermi velocity", "method": {"name": "r²SCAN", "program": "The DFT code and BoltzTraP2 26.3.1", "known_error": "In our tests on 28 metals, its plasma frequencies missed the measured ones by 13% in the median and were mostly too high, most of all in the magnets Fe and FeSn, at 1.7 and 2.6 times the measured."}, "notes": ["BoltzTraP2 interpolated the bands from 1528 irreducible k-points. The sums over the Fermi surface are at 300 K, without spin–orbit coupling. The plasma frequency is Drude's, unscreened. All electrons are taken to have one mean free path λ, which isn't calculated. Correlations that make electrons heavier are left out.", "These are the figures of the magnetic order that is given, and can change much with that order."], "caution": "The crystal's structure or ground state is in some doubt; see the notes after the results.", "values": {"plasma_frequency_eV": 2.27, "rms_fermi_velocity_1e5_m_per_s": 2.77, "resistivity_times_mean_free_path_1e-16_ohm_m2": 28.2, "lowest_plasma_frequency_eV": 1.9, "highest_plasma_frequency_eV": 2.43, "resistivity_times_mean_free_path_along_best_axis_1e-16_ohm_m2": 24.9, "resistivity_times_mean_free_path_along_worst_axis_1e-16_ohm_m2": 37.4, "spin_polarisation_of_current_percent": 9}, "structure": {"cell": {"a": 3.649, "b": 12.045, "c": 21.484}, "sites": [["Sc", "4c", 0, 0.4634, 0.25], ["Sc", "8f", 0, 0.0942, 0.6191], ["Sc", "8f", 0, 0.1899, 0.18], ["Sc", "8f", 0, 0.3616, 0.5383], ["P", "4c", 0, 0.8084, 0.25], ["S", "4a", 0, 0, 0], ["S", "8f", 0, 0.2771, 0.0726], ["S", "8f", 0, 0.4497, 0.6449]], "relaxed_in": "r²SCAN", "starting_structure": "a calculated one from the Alexandria database"}, "ground_state": {"method": "r²SCAN", "program": "dft", "energy_above_hull_meV_per_atom": 23, "magnetic_order": "ferromagnetic", "kind_of_order_is_decided_in_this_method": false}, "notes_on_the_results": {"notes": ["The plasma frequency is 2.43 eV along a, 2.43 along b and 1.90 along c, with a root mean square of 2.27.", "The resistivity times λ is 24.9 × 10⁻¹⁶ Ω m² along a, 25.4 along b and 37.4 along c, with a harmonic mean of 28.2.", "The mean plasma frequency is 1.68 eV for the majority spin and 1.53 eV for the minority spin, which add in squares. In these sums the two spins have 0.24 and 0.22 states per eV and atom, with root-mean-square velocities of 2.84 and 2.70 × 10⁵ m/s. With one relaxation time, the current's spin polarisation is 9%, in favour of the majority spin.", "The remaining notes are on the crystal's structure and ground state.", "The crystal's relaxation began in space group Cmc2_1 with 26 atoms in the primitive cell, and ended within 0.03 Å of the higher symmetry of space group Cmcm.", "The magnetic order is undecided, since a rougher run with opposed spins, which are slight within the atomic spheres, ended near or below parallel spins and wasn't followed up. DFT often gives a metal weak moments that the real one lacks, so this one's may not be real."]}, "run_times": {"this_property": ["r²SCAN single point with band energies, 12 runs (26 atoms, 216 k-points, spin-polarised): from 83 s (bands at 54 k-points) to 4.8 min (bands at 320 k-points) on 16 vCPUs (AMD EPYC), summing to 42 min.", "BoltzTraP2, band interpolation and Boltzmann transport, 5 runs (26 atoms, 25 bands): from 5 s (54 irreducible k-points) to 18 s (1,528 irreducible k-points) on 4 vCPUs (Intel Xeon), summing to 42 s.", "Together these used 11 vCPU-hours."]}}